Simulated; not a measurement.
{"formula": "Sc2Ir5GaSi2", "space_group": "P4/mbm", "property": "plasma frequency and Fermi velocity", "method": {"name": "r²SCAN", "program": "The DFT code and BoltzTraP2 26.3.1", "known_error": "In our tests on 28 metals, its plasma frequencies missed the measured ones by 13% in the median and were mostly too high, most of all in the magnets Fe and FeSn, at 1.7 and 2.6 times the measured."}, "notes": ["BoltzTraP2 interpolated the bands from 488 irreducible k-points. The sums over the Fermi surface are at 300 K, without spin–orbit coupling. The plasma frequency is Drude's, unscreened. All electrons are taken to have one mean free path λ, which isn't calculated. Correlations that make electrons heavier are left out."], "caution": "Some of these results are doubtful; see the notes after them.", "values": {"plasma_frequency_eV": 4.06, "rms_fermi_velocity_1e5_m_per_s": 5.8, "resistivity_times_mean_free_path_1e-16_ohm_m2": 19.3, "lowest_plasma_frequency_eV": 1.88, "highest_plasma_frequency_eV": 6.52, "resistivity_times_mean_free_path_along_best_axis_1e-16_ohm_m2": 7.82, "resistivity_times_mean_free_path_along_worst_axis_1e-16_ohm_m2": 72.4}, "structure": {"cell": {"a": 9.368, "c": 3.441}, "sites": [["Sc", "4g", 0.1732, 0.6732, 0], ["Ir", "2c", 0, 0.5, 0.5], ["Ir", "8j", 0.0699, 0.2072, 0.5], ["Ga", "2a", 0, 0, 0], ["Si", "4g", 0.3733, 0.8733, 0]], "relaxed_in": "r²SCAN", "starting_structure": "a calculated one from the Alexandria database"}, "ground_state": {"method": "r²SCAN", "program": "dft", "energy_above_hull_meV_per_atom": 17, "magnetic_order": "none"}, "notes_on_the_results": {"notes": ["The plasma frequency is 1.88 eV in the ab plane and 6.52 along c, with a root mean square of 4.06. On their own k-mesh, these sums have 0.28 states per eV and atom at the Fermi level.", "The resistivity times λ is 72.4 × 10⁻¹⁶ Ω m² in the ab plane and 7.82 along c, with a harmonic mean of 19.3.", "Its free electrons move almost only along one direction. Such a metal often opens a gap by a Peierls distortion, which needs a larger cell or less symmetry than the relaxation allows."]}, "run_times": {"this_property": ["r²SCAN single point with band energies, 7 runs (20 atoms, 144 k-points): from 18 s (bands at 40 k-points) to 58 s (bands at 320 k-points) on 16 vCPUs, summing to 4.5 min.", "BoltzTraP2, band interpolation and Boltzmann transport, 4 runs (20 atoms, 11 bands): from 3 s (190 irreducible k-points) to 6 s (488 irreducible k-points) on 4 vCPUs (Intel Xeon), summing to 17 s.", "Together these used 73 vCPU-minutes."]}}